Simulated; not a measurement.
{"formula": "Rb2MgNp2S6", "space_group": "C2/m", "property": "Mössbauer parameters", "of": {"nucleus": "237Np"}, "method": {"name": "r²SCAN+rVV10", "program": "dft", "known_error": "In our tests its isomer shifts missed 6 measured ones by 6 mm/s on average, of a range of 92."}, "notes": ["The parameters are for atoms at rest. They are calculated with harder PAW data than usual. Velocities are for the γ ray of 59.54 keV. The coupling is eQVzz, for the ground level's tabulated quadrupole moment Q of +3886 mb (Stone, IAEA, INDC(NDS)-0833, 2021).", "The isomer shift is against NpAl₂, from the density at the nucleus by a straight line that is fitted to the measured shifts of 6 sites. So few sites, of which only one is in a metal, make the known error itself unsure. The one of Np(VI) was missed by 16 mm/s when it was left out of the fit. We haven't compared this nucleus's calculated couplings with measured ones.", "Spin–orbit coupling is left out, which can move the gradients at and beside Np. In our tests it moved some heavy elements' by next to nothing, and Bi's in Bi₂Se₃ by over half.", "The gradients are those of the magnetic state, whose order, uneven filling of the orbitals or slight distortion can give a site a gradient or an asymmetry that the structure's symmetry forbids.", "The remaining notes are on the crystal's structure and ground state.", "A partly filled 5f shell has several states in r²SCAN, and a calculation can end in one that is up to 0.1 eV per atom above the lowest, with another gap and another ranking of the magnetic orders.", "The ground state's moments on neptunium are the spins alone, without the orbital moments that spin–orbit coupling brings. The real moments on neptunium, and their order, may be quite different, or they may vanish.", "r²SCAN puts the filled 5f levels of neptunium too high and the empty ones too low, so the real gap may be much wider than r²SCAN's.", "r²SCAN+rVV10 can choose the wrong magnetic order, or give one to a crystal that really has none."], "values": {"sites": {"Np": {"isomer_shift_mm_per_s": -5, "quadrupole_coupling_mm_per_s": null}}}, "structure": {"cell": {"a": 6.841, "b": 11.846, "c": 8.06, "beta": 106.07}, "sites": [["Rb", "4g", 0, 0.1641, 0], ["Mg", "2c", 0, 0, 0.5], ["Np", "4h", 0, 0.3338, 0.5], ["S", "4i", 0.2669, 0, 0.316], ["S", "8j", 0.2269, 0.1668, 0.6865]], "relaxed_in": "r²SCAN+rVV10", "starting_structure": "a calculated one from the Alexandria database"}, "ground_state": {"method": "r²SCAN+rVV10", "program": "dft", "energy_above_hull_meV_per_atom": 16, "magnetic_order": "antiferromagnetic"}, "notes_on_the_results": {"notes": ["At Np the calculation gives a quadrupole coupling eQVzz of +33.28 mm/s, from Vzz = +17.0 at 55° to its shortest bond (to S) and η = 0.05, with Vzz in 10²¹ V/m².", "No quadrupole coupling is given as a value, since the f shell may be partly filled, and this calculation can't be relied on for which of its orbitals are filled.", "No hyperfine field is given, since at Np it usually comes mostly from the 5f electrons' orbital moment, which needs spin–orbit coupling."]}, "run_times": {"this_property": ["r²SCAN+rVV10 single point with electric field gradients (22 atoms, 72 k-points, spin-polarised, 800 eV cutoff): 23 min on 32 vCPUs (Intel Xeon)."]}}